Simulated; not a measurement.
{"formula": "Sr3MoN4", "space_group": "C2/c", "property": "surface energy and band edges", "of": {"face": "(1 1 0)", "termination": "half a plane of N, with N at 0.15 Å beneath it as cut"}, "method": {"name": "r²SCAN on a slab, with HSE06 for the band edges that are marked so", "program": "dft", "known_error": "In our tests on ten faces, ionisation energies were on average 0.4 eV off in HSE06 and 0.8 in r²SCAN, and up to 1.1 and 1.7 too low (MgO), and seven faces' affinities 0.3 and 0.4 eV off on average, and up to 0.9 and 1.2; the surface energy is untested."}, "notes": ["The band edges are the crystal's own, and leave out the face's states in the gap.", "The cut leaves half of one plane on each side, and a face that ends in a whole plane can have very different values.", "The cut breaks 15.8 Sr–N (2.53 to 2.74 Å) bonds per nm², for the two new faces together.", "The slab is bare and stoichiometric. A learned potential (PET-OMat) chose its cut and starting positions, from which r²SCAN relaxed it, with its middle held. A reconstruction may have been missed.", "The remaining notes are on the crystal's structure and ground state.", "The gap in r²SCAN is typically 20 to 30% too narrow, by our tests."], "caution": "Some of these results are doubtful; see the notes after them.", "values": {"surface_energy_J_per_m2": 1.05, "ionisation_energy_eV": 4.55, "electron_affinity_eV": 2.2, "ionisation_energy_hse06_eV": 4.99, "electron_affinity_hse06_eV": 1.98, "gap_at_face_eV": 1.74, "filled_surface_states_above_valence_top_eV": 0.61, "tensile_surface_stress_averaged_over_directions_N_per_m": 0.4, "outer_atoms_move_out_from_slab_middle_A": {"N": -0.59}}, "structure": {"cell": {"a": 17.855, "b": 10.307, "c": 9.899, "beta": 98}, "sites": [["Sr", "4e", 0, 0.0136, 0.25], ["Sr", "8f", 0.0219, 0.3392, 0.588], ["Sr", "8f", 0.1537, 0.2344, 0.0998], ["Sr", "8f", 0.1773, 0.1279, 0.4542], ["Sr", "8f", 0.1859, 0.4651, 0.7983], ["Mo", "4e", 0, 0.3346, 0.25], ["Mo", "8f", 0.1758, 0.1479, 0.7882], ["N", "8f", 0.0505, 0.2224, 0.3776], ["N", "8f", 0.065, 0.4335, 0.1568], ["N", "8f", 0.0978, 0.2536, 0.8359], ["N", "8f", 0.1396, 0.0023, 0.6921], ["N", "8f", 0.2348, 0.2468, 0.684], ["N", "8f", 0.2396, 0.0947, 0.9432]], "relaxed_in": "r²SCAN", "starting_structure": "a measured one from the Crystallography Open Database", "slab": {"atoms": 144, "thickness_A": 26.7, "surface_cell": {"a": 9.9, "b": 10.31, "gamma": 83.1}}}, "ground_state": {"method": "r²SCAN", "program": "dft", "energy_above_hull_meV_per_atom": 0, "magnetic_order": "none"}, "notes_on_the_results": {"notes": ["Relaxing moves N atoms by up to 1.2 Å, so the values are of a face that has rearranged, and may no longer end as it was cut."]}, "run_times": {"this_property": ["The learned potential PET-OMat, first guess at the structure, which DFT may not use (48 atoms): 17 s on 4 vCPUs (AMD EPYC).", "The learned potential PET-OMat, screening and relaxations of candidate slabs, 4 runs: from 2.5 min (at most 128 atoms, 1 face) to 19 min (at most 200 atoms, 6 faces) on 16 vCPUs (AMD EPYC), summing to 40 min.", "r²SCAN relaxation in a fixed cell, 8 runs (cell with vacuum): from 59 s (96 atoms, 4 k-points, 5 steps) to 8.0 min (144 atoms, 9 k-points, 9 steps) on 16 vCPUs, summing to 22 min.", "r²SCAN single point, 2 runs (96 atoms, cell with vacuum): 4 s (4 k-points) and 4 s (6 k-points) on one H100 GPU.", "r²SCAN single point, 2 runs (48 atoms): 14 s (12 k-points) and 99 s (18 k-points) on 4 vCPUs (Intel Xeon).", "r²SCAN single point, 13 runs: from 9 s (48 atoms, 18 k-points) to 4.8 min (144 atoms, 9 k-points, cell with vacuum) on 16 vCPUs, summing to 20 min.", "r²SCAN single point with band energies, 5 runs: from 10 s (48 atoms, 18 k-points, bands at 1 k-point) to 11 min (144 atoms, 9 k-points, bands at 14 k-points, cell with vacuum) on 16 vCPUs (Intel Xeon), summing to 30 min.", "r²SCAN single point with band energies (48 atoms, 8 k-points, bands at 1 k-point): 15 s on 4 vCPUs (AMD EPYC).", "HSE06 single point (48 atoms, 15 k-points): 25 s on 32 vCPUs (AMD EPYC).", "HSE06 single point, 3 runs (96 atoms, 4 k-points, cell with vacuum): 2.5 to 4.1 min each on 16 vCPUs, summing to 9.5 min.", "Together these used 33 vCPU-hours and 8 s of an H100.", "These runs were for 4 cuts of its faces together."]}}